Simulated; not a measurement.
{"formula": "AgFeOSe", "space_group": "P4/nmm", "property": "refractive index and optical absorption", "method": {"name": "r²SCAN by independent particles, moved to HSE06's gap, without excitons, local fields, phonons or spin–orbit coupling", "program": "dft", "known_error": "We have no test on magnets, and in our tests on 54 other crystals with direct gaps over 1.2 eV, it missed the refractive index measured below the gap by 3% on average."}, "notes": ["HSE06 can hold up moments and open a false gap in a compound that is really a metal, as many with one d electron or a mixed valence are.", "The onsets share the error of HSE06's gap. In our tests on 44 magnetic insulators of 3d metals, HSE06 missed the measured gap, mostly an edge of absorption, by 0.7 eV on average, and was usually too wide.", "The remaining notes are on the crystal's structure and ground state.", "r²SCAN can choose the wrong magnetic order, or give one to a crystal that really has none."], "caution": "Some of these results are doubtful; see the notes after them.", "values": {"refractive_index_at_long_wavelengths": 3.44, "electronic_permittivity": 11.9, "refractive_index_at_589_nm": 2.83, "refractive_index_at_589_nm_by_polarisation": {"across c": 2.55, "along c": 3.53}, "birefringence_at_long_wavelengths": 0.272, "birefringence_at_589_nm": 1.089, "abbe_number": null, "onset_of_direct_absorption_at_1_per_μm_eV": 1.35, "onset_above_band_gap_eV": 0.86, "onset_of_direct_absorption_at_10_per_μm_eV": 1.58, "direct_absorption_at_589_nm_per_μm": 53, "efficiency_of_an_ideal_solar_cell_0.5_μm_thick_by_direct_absorption_percent": 6.8}, "structure": {"origin_choice": 2, "cell": {"a": 3.813, "c": 9.371}, "sites": [["Ag", "2c", 0.25, 0.25, 0.3593], ["Fe", "2c", 0.25, 0.25, 0.9295], ["O", "2a", 0.75, 0.25, 0], ["Se", "2c", 0.25, 0.25, 0.6772]], "relaxed_in": "r²SCAN", "starting_structure": "a calculated one from the Open Quantum Materials Database"}, "ground_state": {"method": "r²SCAN", "program": "dft", "energy_above_hull_meV_per_atom": 63, "magnetic_order": "antiferromagnetic"}, "notes_on_the_results": {"notes": ["Every transition is moved up by 0.69 eV, which makes the least direct gap 1.35 eV, as in HSE06. The band gap in HSE06 is 0.49 eV, and without phonons nothing is absorbed between the two.", "The transition across r²SCAN's least direct gap is weak: its Kane energy 2|p|²/m is 0.15 eV, as a mean over polarisations (0.22 across c and 0.00 along c). The first transition at that point whose mean Kane energy is 1 eV or more lies 0.54 eV higher.", "The polarisations' onsets lie close together: their spread, from where one reaches 1 per μm to where all do, is 0.05 eV.", "Up to 8 eV, the mean ε₂, smoothed by 0.1 eV, has peaks of 23 at 1.9 eV, 8.7 at 5.1 eV and 7.2 at 6.2 eV.", "Light of 589 nm lies above the direct gap, so the index there is the real part of a complex one, which we haven't tested and which can change fast with the wavelength. The mean index doesn't rise from 656 nm to 486, where it is 4.43 and 2.64, so it has no Abbe number.", "Sunlight (AM1.5G) offers 66.8 mA/cm² above the band gap of 0.49 eV, of which a film 500 nm thick on a mirror, with no reflection at its front, absorbs 34.7 by direct transitions. With only the radiative loss of a perfect absorber with that gap, a film's efficiency would be 6.8%. With so indirect a gap a real film also absorbs with a phonon's help, as silicon does, and could be far more efficient. That is as uncertain as the absorption near the edge.", "The shift exceeds the gap that it corrects, so the strength of the absorption near the edge is uncertain. Where that absorption is strong, the index is uncertain too, even at long wavelengths. In a magnet one shift for all transitions is crude, and those within an ion's own shell, which colour many such crystals, are missing.", "The order of its spins splits polarisations that the given structure makes alike, so the spread of the onsets is unsure, and the birefringence may owe something to that order.", "The remaining notes are on the crystal's structure and ground state.", "The crystal's relaxation began in space group Aem2 with 8 atoms in the primitive cell, and ended within 0.03 Å of the higher symmetry of space group P4/nmm.", "Without a U, the gap in r²SCAN of a compound with moments on an open d shell can be several times too narrow."]}, "run_times": {"this_property": ["HSE06 single point with band energies, 2 runs (16 atoms, 32 k-points, bands at 2 k-points, spin-polarised): 49 s to 2.1 min each on 16 vCPUs (AMD EPYC).", "PBEsol+U single point, 2 runs (16 atoms, 8 k-points, spin-polarised): 8 to 10 s each on 4 vCPUs (AMD EPYC).", "PBEsol+U search for the lowest filling of the orbitals (16 atoms, 8 k-points, spin-polarised, light settings): 3.9 min on 4 vCPUs (AMD EPYC).", "r²SCAN single point with independent-particle optics (16 atoms, 336 k-points, 168-point k-mesh for the optics, 190 bands, k·p interpolation between the k-points, spin-polarised): 2.4 min on 16 vCPUs (AMD EPYC).", "r²SCAN single point with independent-particle optics (16 atoms, 336 k-points, 1 k-point for the optics, 42 empty bands, spin-polarised): 66 s on 16 vCPUs (AMD EPYC).", "Together these used 2.0 vCPU-hours."]}}